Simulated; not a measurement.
{"formula": "ScFe4In", "space_group": "F-43m", "property": "magnetic ground state among collinear orders", "method": {"name": "r²SCAN", "program": "dft", "known_error": "On metals of V to Ni other than oxides and halides in our tests, it told rightly whether a magnet has a net moment or is an antiferromagnet in 82 of 96, made strong magnets' net moments 14% too large on average, and gave moments to 13 of 22 that have no magnetic order. Its competing phases and elements may have used any of our builds. Put on one zero, their energies agreed within 0.13 meV per atom in nine of ten, but about one magnetic run in fifty ended in another state."}, "notes": ["The moments are spins alone, and a site's is that within a sphere whose radius is about 0.4 of its atom's shortest bond.", "Moments that are too large can reverse the polarisation's sign, as they do in iron.", "r²SCAN puts the magnetic metals Cr, Fe and Co too low in energy beside many of their compounds, so one that has been made can seem unstable, most of all where that element is among its competing phases.", "In our tests r²SCAN made most magnetic metals' net moments too large, a few by over half. A weak moment can be several times too large, and even a large one may not be real."], "caution": "Some of these results are doubtful; see the notes after them.", "values": {"magnetic_order": "ferromagnetic", "kind_of_order_is_decided_in_this_method": true, "net_moment_μB_per_formula_unit": 9.57, "magnetisation_T": 1.26, "site_moments_μB": {"Sc": -0.47, "Fe": 2.71, "In": -0.09}, "spin_polarisation_at_fermi_level_percent": -34, "list_of_orders": [{"order": "parallel spins", "energy_meV_per_magnetic_atom": 0}, {"order": "spins opposed in none of the Fe–Fe pairs at 2.49 Å and half at 2.52 Å", "energy_meV_per_magnetic_atom": 58}, {"order": "spins opposed in none of the Fe–Fe pairs at 2.49 Å and 2/3 at 2.52 Å", "energy_meV_per_magnetic_atom": 81}, {"order": "spins opposed in half of the Fe–Fe pairs at 2.49 Å and none at 2.52 Å", "energy_meV_per_magnetic_atom": 109}]}, "structure": {"cell": {"a": 7.085}, "sites": [["Sc", "4a", 0, 0, 0], ["Fe", "16e", 0.6259, 0.6259, 0.6259], ["In", "4c", 0.25, 0.25, 0.25]], "relaxed_in": "r²SCAN", "starting_structure": "a calculated one, made by putting other elements into a structure from the Materials Project or the Crystallography Open Database and relaxing it with the learned potential PET-OMat"}, "ground_state": {"method": "r²SCAN", "program": "dft", "energy_above_hull_meV_per_atom": 87}, "notes_on_the_results": {"notes": ["By their coarse meshes of k-points, the list's energies can be several meV off.", "The polarisation is averaged over about 0.1 eV, and is negative since it favours the minority spin.", "The opposed moments on Sc are too small to count in the order's name, and over 0.5 μB they would make it ferrimagnetic.", "This is the lowest state found from nine collinear starts. The list's distances and energies, per Fe, are from rougher runs with fewer k-points, on the structure relaxed from parallel spins. With the two compared states relaxed and with the full k-points, the best other state lies 49 meV per Fe higher. The list leaves out further states, from +153 up."]}}